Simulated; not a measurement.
{"formula": "Sc8As4S3", "space_group": "C2/m", "property": "surface energy and work function", "of": {"face": "(1 1 0)", "terminations": ["3 Sc (out of 4 Sc), with As2S2 at 1.53 Å beneath it as cut", "Sc (out of 4 Sc), with As2S at 1.54 Å beneath it as cut"]}, "method": {"name": "r²SCAN on a slab", "program": "dft", "known_error": "In our r²SCAN tests, work functions were 0.2 eV too low on average and up to 0.7 (37 faces of 16 crystals), and five elements' mean surface energies within 21% of measurement; compounds' are untested."}, "notes": ["The surface stress is rough: in our test on one face of a metal, it went from 0.8 to 1.9 N/m with the mesh and the thickness.", "The cut shares one plane's atoms unevenly between the two sides, and a face that ends in a whole plane can have very different values.", "The cut breaks 10.2 Sc–As (2.66 to 2.69 Å) and 8.2 Sc–S (2.66 to 2.67 Å) bonds per nm², for the two new faces together.", "The slab's two sides differ, so its energy and stress are their means, and any pair of numbers is in the order of the terminations.", "The slab is bare and stoichiometric. A learned potential (PET-OMat) chose its cut and starting positions, from which r²SCAN relaxed it, with its middle held. A reconstruction may have been missed, and no other thickness was tried."], "structure": {"cell": {"a": 10.638, "b": 10.65, "c": 7.512, "beta": 134.74}, "sites": [["Sc", "4g", 0, 0.2493, 0], ["Sc", "4h", 0, 0.25, 0.5], ["Sc", "4i", 0.2456, 0, 0.4945], ["Sc", "4i", 0.2488, 0, 0.9966], ["As", "2a", 0, 0, 0], ["As", "2d", 0, 0.5, 0.5], ["As", "4e", 0.25, 0.25, 0], ["S", "2c", 0, 0, 0.5], ["S", "4f", 0.25, 0.25, 0.5]], "relaxed_in": "r²SCAN", "starting_structure": "a calculated one from the Alexandria database", "slab": {"atoms": 30, "thickness_A": 12.3, "surface_cell": {"a": 7.51, "b": 7.53, "gamma": 60.2}}}, "values": {"mean_surface_energy_J_per_m2": 1.44, "work_function_eV": [3.0, 2.54], "mean_tensile_surface_stress_averaged_over_directions_N_per_m": -0.5, "outer_atoms_move_out_from_slab_middle_A": [{"Sc": {"least": -0.32, "greatest": -0.22}}, {"Sc": -0.43}]}, "ground_state": {"method": "r²SCAN", "program": "dft", "energy_above_hull_meV_per_atom": 39, "magnetic_order": "none"}, "run_times": {"this_property": ["The learned potential PET-OMat, first guess at the structure, which DFT may not use (15 atoms): 8 s on 4 vCPUs (Intel Xeon).", "The learned potential PET-OMat, screening and relaxations of candidate slabs, 3 runs (at most 112 atoms): from 38 s (1 face) to 2.0 min (12 faces) on 16 vCPUs, summing to 3.4 min.", "r²SCAN relaxation in a fixed cell, 2 runs (30 atoms, 25 k-points, cell with vacuum): 80 s (6 steps) and 90 s (4 steps) on 4 vCPUs (AMD EPYC 9R45).", "r²SCAN relaxation in a fixed cell (30 atoms, 25 k-points, cell with vacuum, 7 steps): 62 s on 16 vCPUs (AMD EPYC).", "r²SCAN single point, 4 runs: from 2.2 min to 9.9 min (both of those: 30 atoms, 64 k-points, cell with vacuum) on 4 vCPUs, summing to 18 min.", "r²SCAN single point, 2 runs: 55 s (15 atoms, 704 k-points) and 2.6 min (30 atoms, 64 k-points, cell with vacuum) on 16 vCPUs.", "Together these used 3.5 vCPU-hours.", "These runs were for 3 cuts of its faces together."]}}